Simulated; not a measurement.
{"formula": "Ba4AgAu3", "space_group": "Pm", "property": "relaxed structure and formation energy", "method": {"name": "r²SCAN", "program": "dft", "known_error": "On alloys and other crystals with few anions or none in our tests, it missed measured formation enthalpies by 0.05 eV per atom and volumes by 1.5% on average. Its competing phases and elements may have used one too. Put on one zero, their energies agreed within 0.13 meV per atom in nine of ten, but about one magnetic run in fifty ended in another state."}, "notes": ["A learned potential took the relaxation's first steps, and DFT finished it. No distortion of lower symmetry was looked for, except any that an order of spins or orbitals brings, so the crystal may be unstable against one.", "The values with spin–orbit coupling rest on a further run, with no atom moved. All the others leave it out.", "The hull is built from a list of measured and predicted phases of these elements, in the same method. Most of those were relaxed by a learned potential and then loosely by DFT, which in a few left the potential's cell as it was.", "In our tests the cohesive energies of 22 transition metals missed by 0.4 eV per atom on average, and a compound carries its elements' errors in proportion.", "The states at the Fermi level are averaged over about 0.1 eV.", "A label such as Ba1 counts that element's sites, in the structure's order.", "The formation energy is relative to bcc Ba, fcc Ag and fcc Au."], "structure": {"cell": {"a": 6.466, "b": 4.979, "c": 8.47, "beta": 90.32}, "sites": [["Ba", "1a", 0, 0, 0], ["Ba", "1a", 0.2213, 0, 0.4925], ["Ba", "1b", 0.4883, 0.5, 0.8701], ["Ba", "1b", 0.7183, 0.5, 0.3592], ["Ag", "1a", 0.7368, 0, 0.6481], ["Au", "1a", 0.4984, 0, 0.1417], ["Au", "1b", 0.2185, 0.5, 0.2205], ["Au", "1b", 0.9788, 0.5, 0.7164]], "relaxed_in": "r²SCAN", "before_relaxation": {"source": "a calculated one from the Open Quantum Materials Database", "space_group": "Pm", "cell": {"a": 6.567, "b": 5.002, "c": 8.564, "beta": 90.1}, "sites": [["Ba", "1a", 0, 0, 0], ["Ba", "1a", 0.225, 0, 0.4946], ["Ba", "1b", 0.4913, 0.5, 0.8665], ["Ba", "1b", 0.7242, 0.5, 0.3572], ["Ag", "1a", 0.7377, 0, 0.6451], ["Au", "1a", 0.4971, 0, 0.141], ["Au", "1b", 0.2251, 0.5, 0.2197], ["Au", "1b", 0.9839, 0.5, 0.717]]}}, "values": {"formation_energy_eV_per_atom": -0.66, "energy_above_hull_meV_per_atom": 0, "cohesive_energy_eV_per_atom": 3.32, "band_gap_eV": 0.0, "states_at_fermi_level_per_eV_per_atom": 0.64, "unenhanced_sommerfeld_coefficient_mJ_per_K2_per_mol_of_atoms": 1.51, "density_g_per_cm3": 7.6, "volume_Å3_per_atom": 34.08, "magnetic_order": "none", "formation_energy_with_spin_orbit_eV_per_atom": -0.655, "band_gap_with_spin_orbit_eV": 0.0, "states_at_fermi_level_with_spin_orbit_per_eV_per_atom": 0.61, "dimensions_of_bonding": 3, "is_polar": true, "nearest_neighbours_Å": {"Ag–Au": 3.0, "Au–Au": 3.15, "Ba–Au": 3.39}, "neighbours": {"Ba1": "6 Au (2 at 3.41, 1 at 3.43 and 3 at 3.46 Å), 1 Ag at 3.42 Å and 7 Ba at 4.17 to 4.40 Å", "Ba2 and Ba3": "5 Au at 3.39 to 3.54 Å, 2 Ag at 3.41 to 3.58 Å and 7 Ba at 4.17 to 4.40 Å", "Ba4": "5 Au (2 at 3.40, 1 at 3.43 and 2 at 3.45 Å), 2 Ag at 3.49 Å and 7 Ba at 4.22 to 4.39 Å", "Ag": "2 Au at 3.00 Å (112° apart) and 7 Ba at 3.41 to 3.58 Å", "Au1 and Au2": "2 Au at 3.15 Å and 7 Ba at 3.39 to 3.48 Å", "Au3": "2 Ag at 3.00 Å (112° apart) and 7 Ba at 3.44 to 3.54 Å"}, "lowest_mixture_of_other_formulas": [{"formula": "BaAu", "space_group": "Pnma", "share_of_atoms": 0.5, "formation_energy_eV_per_atom": -0.789, "structure_is_from": "the Materials Project"}, {"formula": "Ba2AgAu", "space_group": "Pmc2_1", "share_of_atoms": 0.5, "formation_energy_eV_per_atom": -0.529, "structure_is_from": "OQMD"}], "energy_above_that_mixture_meV_per_atom": -1}, "notes_on_the_results": {"notes": ["Another structure of this formula, one from Alexandria in space group Pmm2, lies 4 meV per atom above the crystal, which counts as a tie, and has nearly the same volume.", "The relaxed crystal is itself among the listed phases, one from OQMD.", "No lower state came from starting with parallel or opposed spins."]}, "run_times": {"relaxation_and_ground_state": ["The learned potential PET-MAD, first guess at the structure, which DFT may not use (8 atoms): 17 s on 4 vCPUs (AMD EPYC).", "r²SCAN single point, 12 runs (8 atoms): from 13 s (120 k-points, light settings) to 63 s (120 k-points, spin-polarised, light settings) on 4 vCPUs (AMD EPYC), summing to 8.1 min.", "r²SCAN single point (8 atoms, 320 k-points): 21 s on 16 vCPUs (AMD EPYC).", "r²SCAN relaxation (8 atoms, 144 k-points, 6 steps): 19 s on 16 vCPUs (AMD EPYC).", "r²SCAN single point with band energies (8 atoms, 168 k-points, bands at 234 k-points): 24 s on 16 vCPUs (AMD EPYC).", "r²SCAN single point with density of states (8 atoms, 80 k-points, 640-point k-mesh for the density of states): 15 s on 16 vCPUs (AMD EPYC).", "r²SCAN+SOC single point with density of states (8 atoms, 80 k-points, 640-point k-mesh for the density of states): 92 s on 16 vCPUs (AMD EPYC).", "Together these used 79 vCPU-minutes."]}}